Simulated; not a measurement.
{"title": "Selective deposition: a molecule's loss from a full layer of SiMe₃(NHSiMe₃) [hexamethyldisilazane] on amorphous SiO₂ with 4.1 OH per nm², by H₂ [hydrogen]", "notation": "A star marks what is bound to the surface. Where an atom or a bond is called the face's, it may be the layer's.", "scope": "Only a few sorts of loss were searched, and “the by-product” is whatever leaves the layer. No other isomer of what leaves was searched.", "series": [{"series": "Selective deposition: a molecule's loss from a layer of SiMe₃(NHSiMe₃) [hexamethyldisilazane] on each surface, by H₂ [hydrogen]", "what_changes": "the surface"}, {"series": "Selective deposition: a molecule's loss from a layer of each inhibitor on amorphous SiO₂ with 4.1 OH per nm², by H₂ [hydrogen]", "what_changes": "the inhibitor"}, {"series": "Selective deposition: a molecule's loss from a layer of SiMe₃(NHSiMe₃) [hexamethyldisilazane] on amorphous SiO₂ with 4.1 OH per nm², by each co-reactant", "what_changes": "the co-reactant"}], "method": {"slab": "The slab was cut from a glass that the learned potential PET-MAD-S 1.6 quenched from the melt, and that r²SCAN+rVV10 relaxed to zero stress. Its lower part is held, and the cut bonds there are capped with H or OH. That potential chose which silanols to condense, and annealed the top, and r²SCAN+rVV10 then chose among several forms. It carries a layer of SiC₃H₉ from SiMe₃(NHSiMe₃), held by Si–O bonds, in place of some of the face's H (SiMe₃(NHSiMe₃) + H* → SiC₃H₉* + SiC₃H₁₁N), with 4 in the cell, or 2.8 per nm². Learned potentials proposed that packing, and it's full by our own criterion. For each sort of loss up to three molecules were tried, from the half that the potential finds better held (or the nearest pairs, for a disulfide), and the easiest is given. A weaker one may go sooner, and the last ones later. For this record DFT relaxed all but the 34 held atoms of the slab's 149 (Si₃₃C₁₂H₄₄O₆₀), in a periodic cell of 12.05 by 12.04 Å at 91° (1.45 nm²) that is 30 Å high.", "dft": "Plane-wave PAW DFT, with a cutoff of 540 eV (around which the plane waves fade out), the Γ point alone, Gaussian smearing of 0.01 eV and a dipole correction. Each gas is one molecule in a box, at the same cutoff. Structures were converged on r²SCAN+rVV10's own forces, to 0.03 eV/Å unless a doubt says otherwise, by our optimiser, in which a learned potential only chooses the next point. Each energy is then a single point with a search for lower electronic states, magnetic ones included. The values in HSE06-D3(BJ), optB88-vdW, rev-vdW-DF2 and ωB97M-V are such single points on r²SCAN+rVV10's structures, and not those methods' own minima or saddles.", "search_for_poses": "The bound state is the lowest unreacted one that the searches for reactions met, so only places near the reacting sites were tried.", "search_for_reactions": "The sorts of reaction were chosen by rule, from the molecule's groups and the face's sites. Each was searched with the potential PET-MAD (PET-MAD-S 1.6, learned from r²SCAN without spin), with D3(BJ) added, from many docked starts at a few sites of each kind, by climbing from half-made bonds and by driving them. DFT followed the likeliest paths of the likeliest sorts, going by their tops and by how firmly their products are held. A product is its own path's, and a lower one may lie at another site. A saddle has a negative curvature in DFT, and was followed down on both sides. No barrier was searched for between the gas, the bound state and a path's own start. A lower path, or another reaction altogether, may exist.", "warnings": "The optimiser's points go through the program's interface for dynamics, which can warn of a trajectory's energy whenever the search jumps to an unrelated structure. A real change of electronic state at a given structure shows against its single point, and is then listed as a doubt.", "states": "All of these are r²SCAN+rVV10's, unless a key names another method. An atom's number is its place in the cell, and a bonded neighbour is any atom within about 1.3 times the sum of the covalent radii, which at a saddle can be a mere contact. Energies count from the surface before the step, with any arriving gas far away. An imaginary wavenumber is from DFT's curvature along a direction that the optimiser's model gave, so its size is a lower limit. A slab's gap and edges are those of the whole thin slab at its k-points, surface states and underside included, so they aren't the material's own. Where a molecule has no bound empty level, its LUMO is a state of its box. The dipole is the whole cell's, and is positive where its positive end is on top. Lists of vibrations hold the other atoms still, and so can give a smaller imaginary one. Positions are those of the molecule and the atoms that hold it, with the vacuum along +z."}, "known_errors": ["This method's transition states missed our check against measurements: r²SCAN+rVV10 put 18 of 19, mostly of small molecules on silicon and metals, lower against the gas than experiments do, and was off by 0.38 eV on average (76% of their mean size, or 3.7 decades in a rate at 250 °C), and rev-vdW-DF2 by 0.30 eV (59%). A second check judged r²SCAN+rVV10's mean errors by pass marks that we fixed beforehand. Its measurements are mostly of small molecules, and its desorptions mostly of weakly bound ones, near 200 K. The 55 free-energy barriers to desorption from metals were 22% off, mostly too high, which passes, but is no better than guessing one value for all (rev-vdW-DF2 was 30% off, mostly too low, and misses). Without Au and Ag r²SCAN+rVV10's error is 32%, which would miss. The 31 on bare oxides and graphite were 18% off, which passes (rev-vdW-DF2 was 29% off, and misses). The 20 prefactors of desorption were 1.5 decades off, mostly too high, which only just passes, but is no better than guessing one value for all. The 16 free-energy barriers to a first reaction on metals were 26% off, mostly too low, which misses (rev-vdW-DF2 was 26% off, mostly too low, and misses). The 14 free-energy barriers to a layer's decomposition on metals were 51% off, mostly too high, which misses, and is no better than guessing one value for all (rev-vdW-DF2 was 50% off, and misses). The worst was four times too high, in a perfect layer that left its fragments no free site, and 3 more layers gave no value. The 10 chances that a precursor reacts at a collision were 4.2 decades off, too high in 8, which misses, and is no better than guessing one value for all (rev-vdW-DF2 was 4.0 decades off, too high in 8, and misses). About half of those references are our estimates from the dose that saturates a face, whereas the calculation is for its best site. The 12 chances that H₂ or CH₄ reacts at a collision with a metal were 1.6 decades off, too high in 12, which passes (rev-vdW-DF2 was 1.0 decades off, too high in 10, and passes). The 43 full layers' densities were 27% off, which misses. On metals the outcome was right for 42 of 43 molecules that react on heating, and 18 of 27 that leave whole, which misses. Another 5 of its slowest cases hadn't ended. No rate was checked for a precursor of Mo, Ru or Hf, on a native oxide, or for any precursor on a layer.", "Outside the rates, energies are electronic ones, extrapolated to no smearing, with no zero-point, thermal or entropy terms and no spin–orbit coupling. They hold for this slab and coverage, and the slab's size wasn't varied for this case.", "The layer is one small, perfect patch, and its neighbours' rearranging adds noise to every energy. A molecule beside a gap, a step or an earlier loss may go much sooner. One that has made further bonds to the face or to its neighbours, which this layer leaves out, may go much later.", "These are calculated steps on ideal slabs, and no forecast of whether or where a film grows, even where the methods agree. A rule that we built on such steps called 22 of 50 published cases of selective deposition rightly (44%), where always saying “no selectivity” gets 25.", "The SiO₂ slab isn't in its lowest form. The values here count from the slab as it was prepared, unless they say otherwise."], "doubts": ["This is one patch of 1.5 nm² of one glass, whose sites differ from each other and from other patches'. It has strained small rings, and hollows about 5 Å deep.", "Some of these results are doubtful; see the notes after them."], "binding": {"value": {"quantity": "adsorption energy, which is negative where it binds. With its sign turned it's the barrier to desorption, if none lies in the way of adsorption", "eV": {"r²SCAN+rVV10": -0.03, "HSE06-D3(BJ)": -0.05, "optB88-vdW": -0.05, "rev-vdW-DF2": -0.03, "ωB97M-V": -0.04}, "agreement": "The slab's 5 methods with dispersion agree on the sign, and span 0.02 eV."}, "held_by": "no bond or hydrogen bond, going by distances", "shortest_distances_Å": {"its H to the face's H": 2.63}, "states": {"the surface alone": {"bonded_neighbours_Å": {"H105": "C103 1.09", "H136": "C133 1.09"}, "bader_charges_e": {"H105": 0.01, "H136": -0.01}, "gap_eV": {"r²SCAN+rVV10": 5.71, "HSE06-D3(BJ)": 6.6}, "band_edges_from_the_vacuum_eV": {"r²SCAN+rVV10": {"highest_filled": -6.93, "lowest_empty": -1.22}, "HSE06-D3(BJ)": {"highest_filled": -7.57, "lowest_empty": -0.97}}, "dipole_e_Å": 0.06}, "the free molecule": {"bonded_neighbours_Å": {"H150": "H151 0.74", "H151": "H150 0.74"}, "bader_charges_e": {"H150": 0.0, "H151": 0.0}, "homo_lumo_gap_eV": {"r²SCAN+rVV10": 10.91, "HSE06-D3(BJ)": 11.49}}, "the bound molecule": {"bonded_neighbours_Å": {"H105": "C103 1.09", "H136": "C133 1.09", "H150": "H151 0.74", "H151": "H150 0.74"}, "bader_charges_e": {"H105": 0.0, "H136": -0.01, "H150": 0.0, "H151": 0.0, "sum over the atoms from the gas": 0.0}, "gap_eV": {"r²SCAN+rVV10": 5.7, "HSE06-D3(BJ)": 6.59}, "dipole_e_Å": 0.06}}, "vibrations": {"method": "r²SCAN+rVV10, harmonic, with imaginary wavenumbers written as negative", "moving_atoms": "H2", "zero_point_energy_less_the_reactants_eV": 0.02, "wavenumbers_per_cm": [4414, 106, 87, 70, 36, -115]}, "positions_Å": "C103 12.13 1.25 18.54; H105 11.17 0.94 18.96; C133 9.27 -2.62 16.83; H136 9.66 -2.60 17.85; H150 10.39 -1.92 20.56; H151 10.32 -1.36 20.08"}, "reactions": [{"sort": "the group's removal with the co-reactant", "equation": "C₃H₉Si* + H₂ → C₃H₁₀Si + H*", "reacting_bonds": {"where_the_path's_search_began": "with its hydrogen going to an O atom bonded to two Si, for the first molecule that was tried", "bonds_to_form": ["Si98–H150", "H151–O91"], "bonds_to_break": ["H150–H151", "Si98–O91"]}, "outcome": "One saddle was found on the path.", "values": [{"quantity": "barrier, from the bound molecule to the highest saddle", "eV": {"r²SCAN+rVV10": 2.48, "HSE06-D3(BJ)": 2.49, "optB88-vdW": 2.49, "rev-vdW-DF2": 2.41, "ωB97M-V": 2.63}, "agreement": "The slab's 5 methods with dispersion span 0.22 eV, or 9% of r²SCAN+rVV10's value."}, {"quantity": "energy of the highest saddle, from the reactants apart", "eV": {"r²SCAN+rVV10": 2.46, "HSE06-D3(BJ)": 2.45, "optB88-vdW": 2.44, "rev-vdW-DF2": 2.38, "ωB97M-V": 2.59}, "agreement": "The slab's 5 methods with dispersion agree on the sign, and span 0.21 eV, or 9% of r²SCAN+rVV10's value."}, {"quantity": "reaction energy with all the products on the surface, from the reactants apart", "eV": {"HSE06-D3(BJ)": 0.74, "optB88-vdW": 0.81, "rev-vdW-DF2": 0.77}}, {"quantity": "reaction energy with the by-product in the gas, from the reactants apart", "eV": {"HSE06-D3(BJ)": 1.21, "optB88-vdW": 1.4, "rev-vdW-DF2": 1.13, "ωB97M-V": 1.29}}, {"quantity": "desorption energy of the by-product, which includes the surface's relaxation afterwards, with no barrier searched for", "eV": {"r²SCAN+rVV10": 0.39, "HSE06-D3(BJ)": 0.47, "optB88-vdW": 0.58, "rev-vdW-DF2": 0.36, "ωB97M-V": 0.46}, "agreement": "The slab's 5 methods with dispersion agree on the sign, and span 0.22 eV, or 56% of r²SCAN+rVV10's value."}], "states": [{"state": "the path's start", "is": "a minimum", "energy_eV": -0.03, "lengths_Å": {"Si98–H150": 4.92, "H151–O91": 4.75, "H150–H151": 0.74, "Si98–O91": 1.66}, "bonded_neighbours_Å": {"O91": "Si71 1.60, Si98 1.66", "Si98": "O91 1.66, C107 1.86, C99 1.86, C103 1.86", "H150": "H151 0.74", "H151": "H150 0.74"}, "bader_charges_e": {"O91": -1.69, "Si98": 3.06, "H150": 0.0, "H151": 0.0, "sum over the atoms from the gas": 0.0}, "gap_eV": {"r²SCAN+rVV10": 5.7, "HSE06-D3(BJ)": 6.59}, "dipole_e_Å": 0.06}, {"state": "the saddle", "is": "a saddle", "energy_eV": 2.46, "lengths_Å": {"Si98–H150": 1.72, "H151–O91": 1.26, "H150–H151": 0.95, "Si98–O91": 2.1}, "angles_deg": {"H151–H150–Si98": 83, "O91–Si98–H150": 67, "H150–H151–O91": 149, "Si98–O91–H151": 61}, "imaginary_wavenumber_per_cm": 989, "bonded_neighbours_Å": {"O91": "Si71 1.60, Si98 2.10", "Si98": "H150 1.72, H151 1.86, C107 1.85, C99 1.87, C103 1.88, O91 2.10", "H150": "H151 0.95, Si98 1.72", "H151": "H150 0.95, Si98 1.86"}, "bader_charges_e": {"O91": -1.55, "Si98": 2.95, "H150": -0.5, "H151": 0.42}, "gap_eV": {"r²SCAN+rVV10": 5.57, "HSE06-D3(BJ)": 6.42}, "dipole_e_Å": 0.13}, {"state": "the path's end", "is": "a minimum", "lengths_Å": {"Si98–H150": 1.5, "H151–O91": 0.96, "H150–H151": 2.55, "Si98–O91": 3.51}, "bonded_neighbours_Å": {"O91": "H151 0.96, Si71 1.61", "Si98": "H150 1.50, C99 1.87, C107 1.87, C103 1.87", "H150": "Si98 1.50", "H151": "O91 0.96"}, "bader_charges_e": {"O91": -1.45, "Si98": 2.9, "H150": -0.72, "H151": 0.61}, "gap_eV": {"r²SCAN+rVV10": 5.67, "HSE06-D3(BJ)": 6.57}, "dipole_e_Å": 0.02}, {"state": "the surface after the step", "is": "a minimum", "lengths_Å": {"H151–O91": 0.96}, "bonded_neighbours_Å": {"O91": "H151 0.96, Si71 1.62", "H151": "O91 0.96"}, "bader_charges_e": {"O91": -1.45, "H151": 0.61}, "gap_eV": {"r²SCAN+rVV10": 5.68, "HSE06-D3(BJ)": 6.56}, "band_edges_from_the_vacuum_eV": {"r²SCAN+rVV10": {"highest_filled": -6.88, "lowest_empty": -1.21}, "HSE06-D3(BJ)": {"highest_filled": -7.53, "lowest_empty": -0.97}}, "dipole_e_Å": 0.08}, {"state": "the leaving gas", "is": "a molecule of SiC₃H₁₀", "lengths_Å": {"Si98–H150": 1.49}, "bonded_neighbours_Å": {"Si98": "H150 1.49, C99 1.87, C103 1.87, C107 1.87", "H150": "Si98 1.49"}, "bader_charges_e": {"Si98": 2.9, "H150": -0.72}, "homo_lumo_gap_eV": {"r²SCAN+rVV10": 7.37, "HSE06-D3(BJ)": 7.67}}], "vibrations_at_its_top": {"method": "r²SCAN+rVV10, harmonic, with imaginary wavenumbers written as negative", "moving_atoms": "C3H11OSi", "zero_point_energy_less_the_reactants_eV": 0.1, "wavenumbers_per_cm": [3140, 3123, 3109, 3108, 3104, 3091, 3032, 3026, 3011, 2150, 1698, 1460, 1451, 1444, 1442, 1437, 1432, 1276, 1266, 1259, 1123, 1073, 906, 863, 857, 800, 783, 756, 707, 672, 667, 618, 465, 366, 284, 273, 267, 229, 220, 208, 197, 154, 152, 134, 78, 62, 47, -975]}, "positions_Å": {"the saddle": "Si71 10.19 0.72 14.51; O91 10.96 0.77 15.91; Si98 12.58 0.63 17.26; C99 13.50 1.65 15.99; H100 13.05 2.64 15.87; H101 14.54 1.78 16.27; H102 13.46 1.17 15.01; C103 13.25 1.22 18.92; H104 14.33 1.04 18.94; H105 12.80 0.68 19.75; H106 13.09 2.28 19.08; C107 12.81 -1.20 17.17; H108 12.36 -1.64 16.29; H109 12.37 -1.68 18.05; H110 13.88 -1.44 17.16; H150 11.05 0.70 18.04; H151 10.72 0.72 17.15", "the surface after the step": "Si71 10.20 0.73 14.48; O91 11.09 0.73 15.82; H151 10.96 1.45 16.45"}}], "rates": {"about": "Rates are by transition-state theory, from each named method's energies on r²SCAN+rVV10's structures, with a value for each temperature. The spread is the range of the methods' logarithms. rev-vdW-DF2 and optB88-vdW are close kin, so their agreement shows little. Gases are ideal, with their translation, rigid rotation, symmetry number and spin. Calculated vibrations are r²SCAN+rVV10's harmonic ones, of the whole molecule and of the surface's light atoms that it engages. A small imaginary one counts as real, and any under 50 cm⁻¹ is raised to that. Every site is taken to cover 0.2 nm², to match the calculated one, to ignore its neighbours and to trap each molecule that strikes it while it's empty. Desorption follows from that by detailed balance. “At once” marks a constant over kT/h, about 10¹³ s⁻¹, where this theory fails and no spread is given. A reaction's rate is how fast an unreacted site is converted for good, if that were its only reaction. A layer's group that leaves as a molecule counts as lost only once it's in the gas. The rate includes the wait for a molecule, so it can't exceed the collisions, and methods that all reach that limit may still differ on the barrier. Tunnelling, other conformers and a weakly bound molecule's free gliding are left out, so the spread isn't the whole error. These are single steps on an ideal face, and not rates of growth.", "celsius": [150, 250, 350, 450], "gas_pressure_Pa": 10, "log10_collisions_with_a_site_per_second": [5.3, 5.2, 5.2, 5.1], "the_whole_molecule": {"vibrations": "calculated", "entropy_of_adsorption_J_per_mol_K_at_250_C_and_1_bar": -43, "desorption": {"log10_prefactor_per_second_at_250_C": 11.2, "log10_rate_constant_per_second": {"r²SCAN+rVV10": [12.0, 11.9, 11.8, 11.7], "rev-vdW-DF2": [11.9, 11.8, 11.7, 11.6], "optB88-vdW": [11.7, 11.6, 11.6, 11.5], "HSE06-D3(BJ)": [11.7, 11.7, 11.6, 11.5], "ωB97M-V": [11.8, 11.7, 11.6, 11.5], "spread": [0.3, 0.3, 0.2, 0.2]}}, "log10_share_of_sites_taken_if_it_did_not_react": {"r²SCAN+rVV10": [-6.7, -6.7, -6.6, -6.5], "rev-vdW-DF2": [-6.7, -6.6, -6.5, -6.5], "optB88-vdW": [-6.5, -6.4, -6.4, -6.3], "HSE06-D3(BJ)": [-6.5, -6.5, -6.4, -6.4], "ωB97M-V": [-6.6, -6.5, -6.5, -6.4], "spread": [0.2, 0.3, 0.2, 0.2]}}, "reactions": [{"equation": "C₃H₉Si* + H₂ → C₃H₁₀Si + H*", "vibrations": "calculated", "over_its_transition_state_from_the_bound_molecule": {"log10_prefactor_per_second_at_250_C": 9.2, "arrhenius_activation_energy_eV_at_250_C": {"r²SCAN+rVV10": 2.45, "rev-vdW-DF2": 2.38, "optB88-vdW": 2.46, "HSE06-D3(BJ)": 2.46, "ωB97M-V": 2.6}, "log10_rate_constant_per_second": {"r²SCAN+rVV10": [-20.0, -10.7, -7.9], "rev-vdW-DF2": [-19.2, -13.7, -10.1, -7.4], "optB88-vdW": [-20.1, -14.5, -10.7, -8.0], "HSE06-D3(BJ)": [-20.2, -14.6, -10.8, -8.0], "ωB97M-V": [-21.8, -15.9, -11.9, -9.0]}}, "log10_reverse_rate_constant_per_second": {"r²SCAN+rVV10": [-6.4, -2.9, -0.6, 1.1], "rev-vdW-DF2": [-6.3, -2.8, -0.5, 1.2], "optB88-vdW": [-6.4, -3.0, -0.6, 1.1], "HSE06-D3(BJ)": [-7.4, -3.8, -1.3, 0.5], "ωB97M-V": [-8.0, -4.2, -1.7, 0.2], "spread": [1.7, 1.4, 1.2, 1.0]}, "desorption_of_its_by_product": {"log10_rate_constant_per_second": {"r²SCAN+rVV10": [12.7, "at once", "at once", "at once"], "rev-vdW-DF2": ["at once", "at once", "at once", "at once"], "optB88-vdW": [10.5, 11.6, 12.3, 12.8], "HSE06-D3(BJ)": [11.9, 12.7, "at once", "at once"], "ωB97M-V": [12.0, 12.8, "at once", "at once"]}}, "log10_chance_that_a_colliding_molecule_reacts_before_it_leaves": {"r²SCAN+rVV10": [-32.0, -26.3, -22.4, -19.6], "rev-vdW-DF2": [-31.1, -25.6, -21.8, -19.1], "optB88-vdW": [-31.8, -26.1, -22.3, -19.5], "HSE06-D3(BJ)": [-31.9, -26.2, -22.3, -19.5], "ωB97M-V": [-33.6, -27.6, -23.5, -20.5], "spread": [2.5, 2.0, 1.7, 1.4]}, "log10_rate_per_site_per_second": {"rev-vdW-DF2": [-25.9, -20.4, -16.6, -13.9], "optB88-vdW": [-26.6, -20.9, -17.1, -14.3], "HSE06-D3(BJ)": [-26.7, -21.0], "ωB97M-V": [-28.4, -22.4, -18.3, -15.4]}}]}, "notes_on_the_results": {"doubts": ["The layer is crowded, in that its weakest molecule gains 0.4 eV less than a lone one in r²SCAN+rVV10. Any one molecule's loss can relieve that, so a fast loss may only thin the layer."]}, "run_times": ["r²SCAN+rVV10 relaxation, with the learned potential PET-MAD choosing the steps, 5 runs (137 to 151 atoms): 66 to 145 s each on 16 vCPUs (AMD EPYC, Intel Xeon).", "r²SCAN+rVV10 single point, with a search for lower electronic states, 8 runs (137 to 151 atoms): 68 to 125 s each on 16 vCPUs (AMD EPYC, Intel Xeon).", "r²SCAN+rVV10 relaxation of a molecule in the DFT code, with the learned potential PET-MAD choosing the steps, 2 runs (2 to 14 atoms): 13 to 53 s each on 8 vCPUs (AMD EPYC).", "r²SCAN+rVV10 single point of a molecule in the DFT code, with a search for lower electronic states, 2 runs (2 to 14 atoms): 18 to 59 s each on 8 vCPUs (AMD EPYC).", "search for the step's paths with the learned potential PET-MAD and D3(BJ) (151 atoms): 4,856 s on 32 vCPUs (AMD EPYC).", "r²SCAN+rVV10 search for saddles and their ends in the DFT code, with the learned potential PET-MAD choosing the steps (151 atoms): 1,683 s on 16 vCPUs (AMD EPYC).", "anneals by molecular dynamics, and relaxations with a learned potential, and not DFT (137 atoms): 20 s on one shared H100.", "rev-vdW-DF2 single point of a molecule in the DFT code, with a search for lower electronic states, 2 runs (2 to 14 atoms): 10 to 28 s each on 8 vCPUs (AMD EPYC, Intel Xeon).", "optB88-vdW single point of a molecule in the DFT code, with a search for lower electronic states, 2 runs (2 to 14 atoms): 10 to 27 s each on 8 vCPUs (AMD EPYC).", "HSE06-D3(BJ) single point of a molecule in the DFT code, with a search for lower electronic states, 2 runs (2 to 14 atoms): 9 to 35 s each on 8 vCPUs (AMD EPYC).", "ωB97M-V single point of a molecule in the DFT code, with a search for lower electronic states, 2 runs (2 to 14 atoms): 25 to 92 s each on 8 vCPUs (AMD EPYC, Intel Xeon).", "rev-vdW-DF2 single point, with a search for lower electronic states (149 atoms): 67 s on 16 vCPUs (AMD EPYC).", "optB88-vdW single point, with a search for lower electronic states (149 atoms): 67 s on 16 vCPUs (AMD EPYC).", "HSE06-D3(BJ) single point, with a search for lower electronic states (149 atoms): 19 s on one H200.", "ωB97M-V single point, with a search for lower electronic states (149 atoms): 36 s on one H200.", "rev-vdW-DF2 single points on 4 structures in the DFT code, with a search for lower electronic states (151 atoms): 192 s on 16 vCPUs (AMD EPYC).", "optB88-vdW single points on 4 structures in the DFT code, with a search for lower electronic states (151 atoms): 246 s on 16 vCPUs (AMD EPYC).", "HSE06-D3(BJ) single points on 4 structures in the DFT code, with a search for lower electronic states (151 atoms): 63 s on one H100.", "ωB97M-V single points on 4 structures in the DFT code, with a search for lower electronic states (151 atoms): 120 s on one H200.", "r²SCAN+rVV10 force constants by finite differences in the DFT code, 7 runs (137 to 151 atoms): 179 to 1,478 s each on 16 vCPUs (AMD EPYC).", "r²SCAN+rVV10 force constants by finite differences in the DFT code, 2 runs (2 to 14 atoms): 25 to 795 s each on 8 vCPUs (AMD EPYC)."]}